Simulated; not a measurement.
{"formula": "Ni4CuZn5", "space_group": "P4/mmm", "property": "relaxed structure and formation energy", "method": {"name": "r²SCAN", "program": "dft", "known_error": "On alloys and other crystals with few anions or none in our tests, it missed measured formation enthalpies by 0.05 eV per atom and volumes by 1.5% on average. Its competing phases and elements may have used any of our builds. Put on one zero, their energies agreed within 0.13 meV per atom in nine of ten, but about one magnetic run in fifty ended in another state."}, "notes": ["A learned potential took the relaxation's first steps, and DFT finished it. No distortion of lower symmetry was looked for, except any that an order of spins or orbitals brings, so the crystal may be unstable against one.", "The hull is built from a list of measured and predicted phases of these elements, in the same method. Most of those were relaxed by a learned potential and then loosely by DFT, which in a few left the potential's cell as it was.", "In our tests the cohesive energies of 22 transition metals missed by 0.4 eV per atom on average, and a compound carries its elements' errors in proportion.", "The states at the Fermi level are averaged over about 0.1 eV.", "A label such as Ni1 counts that element's sites, in the structure's order.", "The formation energy is relative to ferromagnetic fcc Ni, fcc Cu and hcp Zn.", "Our list of phases has no other structure of this formula, so none was compared."], "values": {"formation_energy_eV_per_atom": -0.222, "energy_above_hull_meV_per_atom": 3, "cohesive_energy_eV_per_atom": 3.21, "band_gap_eV": 0.0, "states_at_fermi_level_per_eV_per_atom": 0.32, "unenhanced_sommerfeld_coefficient_mJ_per_K2_per_mol_of_atoms": 0.76, "density_g_per_cm3": 8.84, "volume_Å3_per_atom": 11.75, "magnetic_order": "none", "dimensions_of_bonding": 3, "is_polar": false, "nearest_neighbours_Å": {"Ni–Zn": 2.48, "Cu–Zn": 2.57}, "neighbours": {"Ni1": "8 Zn (4 at 2.48 and 4 at 2.49 Å) and 4 Ni at 2.69 Å [cuboctahedron]", "Ni2": "8 Zn at 2.48 Å and 4 Ni at 2.69 Å [cuboctahedron]", "Cu": "8 Zn at 2.57 Å and 4 Cu at 2.69 Å [cuboctahedron]", "Zn1": "8 Ni at 2.48 Å and 4 Zn at 2.69 Å [cuboctahedron]", "Zn2": "4 Ni at 2.48 Å, 4 Cu at 2.57 Å and 4 Zn at 2.69 Å [cuboctahedron]", "Zn3": "8 Ni (4 at 2.48 and 4 at 2.49 Å) and 4 Zn at 2.69 Å [cuboctahedron]"}, "shortest_distances_of_other_pairs_Å": {"Ni–Cu": 3.32}, "lowest_mixture_of_other_formulas": [{"formula": "NiZn", "space_group": "P4/mmm", "share_of_atoms": 0.8, "formation_energy_eV_per_atom": -0.254, "structure_is_from": "the Materials Project"}, {"formula": "Cu5Zn8", "space_group": "I-43m", "share_of_atoms": 0.137, "formation_energy_eV_per_atom": -0.126, "structure_is_from": "the Materials Project"}, {"formula": "Cu3Zn", "space_group": "Pm-3m", "share_of_atoms": 0.063, "formation_energy_eV_per_atom": -0.076, "structure_is_by_analogy": true}], "energy_above_that_mixture_meV_per_atom": 3}, "structure": {"cell": {"a": 2.69, "c": 16.236}, "sites": [["Ni", "2g", 0, 0, 0.2047], ["Ni", "2g", 0, 0, 0.4016], ["Cu", "1a", 0, 0, 0], ["Zn", "1d", 0.5, 0.5, 0.5], ["Zn", "2h", 0.5, 0.5, 0.1065], ["Zn", "2h", 0.5, 0.5, 0.3035]], "relaxed_in": "r²SCAN", "before_relaxation": {"source": "a calculated one from the Alexandria database", "space_group": "P4/mmm", "cell": {"a": 2.716, "c": 16.663}, "sites": [["Ni", "2g", 0, 0, 0.205], ["Ni", "2g", 0, 0, 0.4017], ["Cu", "1a", 0, 0, 0], ["Zn", "1d", 0.5, 0.5, 0.5], ["Zn", "2h", 0.5, 0.5, 0.1071], ["Zn", "2h", 0.5, 0.5, 0.3038]]}}, "notes_on_the_results": {"notes": ["The relaxed crystal is itself among the listed phases, one from Alexandria.", "No lower state came from starting with parallel or opposed spins."]}, "run_times": {"relaxation_and_ground_state": ["The learned potential PET-OMat, first guess at the structure, which DFT may not use (10 atoms): 8 s on 4 vCPUs (Intel Xeon).", "r²SCAN single point, 9 runs (10 atoms): from 10 s (324 k-points, light settings) to 31 s (324 k-points, spin-polarised, light settings) on 4 vCPUs (AMD EPYC), summing to 2.6 min.", "r²SCAN single point, 5 runs (20 atoms, spin-polarised, light settings): from 12 s to 17 s (both of those: 200 k-points) on 16 vCPUs (AMD EPYC), summing to 75 s.", "r²SCAN relaxation (10 atoms, 392 k-points, 9 steps): 16 s on 16 vCPUs (AMD EPYC).", "r²SCAN single point with band energies (10 atoms, 400 k-points, bands at 198 k-points): 10 s on 16 vCPUs (AMD EPYC).", "Together these used 38 vCPU-minutes."]}}